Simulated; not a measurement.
{"film": "amorphous In₂O₃", "defect": "one added H", "method": "Plane-wave PAW DFT in VASP 6.6.1, with the potentials In_d, Ga_d_GW, Zn, O and H, at 450 eV, in a periodic amorphous cell of about 72 metal atoms, made self-consistent at the one k-point (¼, ¼, ¼). Each run begins with a rough one in PBEsol, which in a charged cell gives a BRMIX warning, as it starts from neutral atoms. Every run is a single point at a structure that r²SCAN relaxed in our DFT code, in a cell that a learned potential had quenched. A defect's structure is a minimum from a search about one site. It needn't be the lowest there, nor its charge the stable one. The cell has one defect for about 100 O, and a uniform background cancels any charge. Its O are matched to the perfect film's by the least movement, which also names any vacant site, and a distance from the defect is from the nearest of that site and its H. r²SCAN and LAK are meta-GGAs, and HSE06 is a screened hybrid. A quadrupole coupling, as NMR sees it, is C_Q = eQV_zz/h, where V_zz is the largest principal value in size of the electric field gradient at the nucleus, with the atoms at rest and no spin. η is that tensor's asymmetry, from 0 to 1, and near 1 the sign of C_Q means little. Q is 2.85783 for ²H, −25.58 for ¹⁷O, 772 for ¹¹⁵In, 107 for ⁷¹Ga and 122 for ⁶⁷Zn, in mb (Pyykkö, Mol. Phys. 116, 1328, 2018), the last good to 8%. The cores are frozen, so their polarisation is left out. The atoms described are any H, any hydroxyl's O, the nearest metal to any H on metal and, where electrons are trapped, the nearby metal or pair of metals whose spheres gain most s electrons in r²SCAN. Beside an H, those must also match the metals that hold the electrons in our DFT code. If that leaves no O or no metal, the most changed one is added, which is that within 4 Å whose 1s level the defect moves most, up or down. In, Ga and Zn count as bonded to O within 2.65, 2.35 and 2.5 Å, and to H within 2.45, 2.2 and 2.25, and H to O within 1.3.", "film's_making": "The film is modelled by 7 cubic, periodic and stoichiometric cells of 180 atoms, with no surface and no hydrogen of their own. A learned potential cooled each from a melt, at 30 K/ps from 1,900 to 700 K, at no pressure. Most compositions were cooled more slowly, but those like this one then tend to crystallise. 5 more of this film's cells were dropped for beginning to crystallise. r²SCAN relaxed the cells to zero pressure, though a cube keeps a shear stress of about 1 GPa, and aged them: it put a vacancy (neutral, and +2) or a proton at each O, or a hydride beside each metal atom, relaxed, undid that and relaxed again, and kept any form that was over 0.04 eV lower with no O–O or metal–metal bond. A wider search can still find lower ones. A sputtered or ALD film isn't made so, and its structure may differ.", "known_errors": "Against PySCF's r²SCAN with all electrons in 11 small molecules, the gradients at In, Ga and Zn were on average 10 to 12% too small with the usual potentials, and 2 to 4% with semicore ones, which free the next s and p shells. With either they were about 4% too small at O, and 3% too large at H. In four cells of amorphous InGaZnO₄, semicore potentials raised In's by 10%, Ga's by 9% and Zn's by 4%. No value here is corrected for that. In five defects' cells with the usual potentials, a cutoff of 600 eV or four k-points moved an element's in r²SCAN by under 1% on average. No larger cell was tried, and no second code has repeated a film.", "lab_check": "Against seven measured couplings of Zn, Ga and O in crystalline oxides and hydroxides, r²SCAN's median miss was 20%, which misses our bar of 15%, LAK's 20% and HSE06's 18%. r²SCAN's were 20 to 26% too small at three Ga, 43% at the one Zn, and up to 17% too large at three O. With semicore potentials, which we tried afterwards, its median miss was 18%. We found none at In or H, or in a film.", "series": "Quadrupole couplings: added H atoms in amorphous In₂O₃", "cell": {"name": "cell 7, site 91", "atoms_with_no_defect": "In72 O108", "side_Å": 13.59, "film's_density_g/cm³": 6.77}, "charge": "+1", "hydrogen_is": "a hydroxyl", "atoms_within_4_Å_of_the_defect_or_described_below,_by_their_numbers_in_this_cell,_xyz_in_Å": "H 180: 0.00 0.00 0.00; O 110: 0.34 0.30 0.92; O 77: -0.55 -0.32 -1.38; In 53: 1.92 1.68 0.55; In 52: -1.14 1.92 1.54; In 41: 1.66 -1.53 1.57; In 4: 0.09 -2.28 -1.77; O 125: 1.50 -2.48 -0.24; In 9: -2.72 0.03 -1.10; O 74: 1.54 2.17 -1.51; O 102: -2.49 1.80 -0.02; In 2: -0.29 1.25 -2.89; O 178: -0.30 -1.99 2.44; O 156: 3.14 -0.21 0.46; O 127: 0.44 3.16 0.75; O 105: -1.94 0.47 2.89; O 91: -3.32 -1.26 0.45; In 58: -0.04 -0.25 3.69; In 37: -2.40 -1.61 2.32; In 20: 3.19 -1.57 -1.20; O 123: 0.77 1.67 3.39; O 151: -2.32 0.62 -3.16", "nuclei": [{"nucleus": "²H of atom 180", "is": "a hydroxyl's H", "neighbours_(and_how_many_O_each_metal_has)": "nearest O at 1.027 and 1.52 Å; its O has In at 2.14 Å (5 O), In at 2.28 Å (5 O), In at 2.34 Å (6 O)", "C_Q_MHz": {"r²SCAN": 0.139, "LAK": 0.134, "HSE06": 0.138}, "η": {"r²SCAN": 0.05, "LAK": 0.05, "HSE06": 0.04}}, {"nucleus": "¹⁷O of atom 110", "is": "a hydroxyl's O", "neighbours_(and_how_many_O_each_metal_has)": "In at 2.14 Å (5 O), In at 2.28 Å (5 O), In at 2.34 Å (6 O); H at 1.027 Å", "from_the_defect_Å": 1.03, "in_the_perfect_film": "In at 2.10 Å (5 O), In at 2.20 Å (5 O), In at 2.22 Å (6 O), In at 2.23 Å (6 O)", "moved_from_there_Å": 0.49, "in_the_perfect_film_in_r²SCAN": {"C_Q_MHz": 4.5, "η": 0.23}, "C_Q_MHz": {"r²SCAN": -3.33, "LAK": -3.64, "HSE06": -3.29}, "η": {"r²SCAN": 0.58, "LAK": 0.5, "HSE06": 0.6}}, {"nucleus": "¹¹⁵In of atom 53", "is": "the most changed metal within 4 Å", "neighbours": "O at 2.10, 2.11, 2.14, 2.16 and 2.25 Å; nearest metal In at 3.23 Å", "from_the_defect_Å": 2.61, "in_the_perfect_film": "O at 2.10, 2.11, 2.12, 2.18 and 2.22 Å; nearest metal In at 3.16 Å", "moved_from_there_Å": 0.13, "in_the_perfect_film_in_r²SCAN": {"C_Q_MHz": -155, "η": 0.48}, "C_Q_MHz": {"r²SCAN": -202, "LAK": -200, "HSE06": -215}, "η": {"r²SCAN": 0.8, "LAK": 0.82, "HSE06": 0.79}}], "other_atoms_within_4_Å": {"columns": "the atom (and its neighbours), its distance from the defect in Å, C_Q in MHz in the perfect film in r²SCAN, the same here in r²SCAN, LAK and HSE06, and η here in r²SCAN", "rows": ["O 77 (In3) 1.52 5.07 3.15 2.98 3.30 0.38", "In 52 (5 O) 2.71 109 159 158 166 0.66", "In 41 (6 O) 2.74 -173 -215 -215 -227 0.50", "In 4 (5 O) 2.89 78 105 104 108 0.71", "O 125 (In3) 2.91 2.11 2.63 2.34 2.86 0.49", "In 9 (6 O) 2.93 -100 -94 -93 -97 0.31", "O 74 (In4) 3.06 -2.72 -2.86 -2.67 -3.03 0.75", "O 102 (In3) 3.07 5.55 5.52 5.02 5.87 0.04", "In 2 (5 O) 3.16 275 273 270 287 0.60", "O 178 (In3, was In4) 3.16 5.37 5.31 4.90 5.58 0.24", "O 156 (In4) 3.18 1.90 1.60 1.50 1.74 0.52", "O 127 (In3) 3.28 1.96 2.24 2.09 2.39 0.74", "O 105 (In4) 3.51 2.98 2.99 2.82 3.16 0.45", "O 91 (In4) 3.58 1.36 1.31 1.25 1.35 0.83", "In 58 (5 O, was 6 O) 3.70 -191 -155 -153 -164 0.51", "In 37 (6 O) 3.70 124 121 119 128 0.96", "In 20 (5 O) 3.75 -247 -237 -235 -251 0.56", "O 123 (In3) 3.85 5.22 4.66 4.26 4.93 0.80", "O 151 (In4) 3.97 1.10 -1.17 -1.09 -1.24 0.85"]}, "run_times": ["r²SCAN ground state, with core levels and field gradients, in VASP, 2 runs (180 to 181 atoms): 405 to 506 s each on 16 vCPUs (AMD EPYC, Intel Xeon).", "LAK ground state, with core levels and field gradients, in VASP (181 atoms): 1,527 s on 16 vCPUs (AMD EPYC).", "HSE06 ground state, with core levels and field gradients, in VASP (181 atoms): 2,967 s on 16 vCPUs (Intel Xeon)."]}